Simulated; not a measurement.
{"material": "Re(0001) on TeO₂(101) (paratellurite structure)", "family": "metal films on ceramics with which they would react", "design": {"metal": "Re(0001)", "substrate": "TeO2(101)"}, "interface": "Re(0001) on TeO₂(101) (paratellurite structure)", "metal_structure": "hcp", "model": "A clean film on a clean face, at 0 K. It is strained to a common cell with at least six of its atoms to a layer, and never to a smaller one or a multiple of that, even where the two lattices match, so it usually meets the face at many different sites. The work of adhesion is the work to part them, or twice the metal's surface energy if that is less. The contact angle follows from it by the Young–Dupré equation.", "method": "r²SCAN+rVV10 with PAW at 450 eV, in the DFT code. The learned potential PET-MAD searched for the face's reconstruction and the film's placing, and DFT relaxed the lowest that it found, with the ceramic's lower half held and the film's outer layers rigid. There is no dipole correction. Each material's crystal and surface energy, and an insulator's band edges, were calculated once beforehand, and aren't among this design's timed runs.", "check_against_measurements": {"summary": "This method failed its check. On 45 pairs that would react, changes in the work of adhesion were 1.3 J/m² from those of liquid drops, mostly read at second hand, where 0.45 was allowed and predicting none gives 0.94. Under half of the large changes had the right sign. The drops' works were divided by 0.78, for temperature. A real drop lies on the products of its reaction, while this film lies on the unreacted crystal. The angle was not scored, and the height and any barrier are unchecked.", "properties": {}}, "work_of_adhesion_J_per_m2": 1.48, "work_to_part_J_per_m2": 1.48, "work_to_part_before_sides_relax_J_per_m2": 3.61, "work_to_part_by_PET_MAD_J_per_m2": 1.39, "given_back_as_sides_relax_J_per_m2": {"film": 0.18, "ceramic": 1.95}, "contact_angle_degrees": 123, "metal_surface_energy_J_per_m2": 3.21, "ceramic_surface_energy_mean_of_both_faces_J_per_m2": 0.53, "first_layer_above_highest_ceramic_atom_angstrom": 1.83, "first_layer_to_nearest_ceramic_atom": {"Re–Te": {"least_angstrom": 2.59, "mean_angstrom": 3.23, "film_atoms": 13, "film_atoms_near_the_least": 4, "near_means_within_angstrom": 0.35}, "Re–O": {"least_angstrom": 1.9, "mean_angstrom": 2.69, "film_atoms": 13, "film_atoms_near_the_least": 4, "near_means_within_angstrom": 0.35}}, "in_the_top_angstrom_of_a_cell_of_the_bare_face": "3 O and 2 Te", "area_angstrom2": 86.3, "film_principal_strains": [0.0481, -0.0352], "angle_as_laid_between_film_shortest_in_plane_bond_and_face_shortest_repeat_degrees": 15.0, "k_mesh": [3, 3, 1], "electron_barrier_with_HSE06_edges_eV": 1.86, "ceramic_HSE06_gap_on_its_mesh_eV": 4.25, "barrier_range_over_the_middle_atoms_eV": 0.67, "barrier_definition": "The bulk's HSE06 conduction edge, lined up on the electrostatic potential at the slab's middle atoms, less the slab's r²SCAN+rVV10 Fermi level. The range is the span of those atoms' line-ups. That span is between single sites of a thin, relaxed slab, and isn't the mean's error. In 173 test designs the innermost atoms alone moved the mean by at most about 0.25 eV.", "bulk_HSE06_and_r2SCAN_edges_seconds_on_16_CPUs": 32, "crystals": ["TeO₂ is indexed in P41212, with a = 4.788 Å, c = 7.630 Å, as DFT relaxed it. It started from the Crystallography Open Database's entry 1530871, which PET-MAD relaxed first."], "structure_relaxed_by_PET_MAD": {"cell_angstrom": [[0.0, -9.575, 0.0], [9.008, -4.788, 0.0], [0.0, 0.0, 30.562]], "elements": ["Te", "Te", "O", "O", "O", "O", "O", "O", "Te", "Te", "O", "O", "O", "O", "Te", "Te", "O", "O", "O", "O", "O", "O", "Te", "Te", "Te", "Te", "O", "O", "O", "O", "O", "O", "Te", "Te", "O", "O", "O", "O", "Te", "Te", "O", "O", "O", "O", "O", "O", "Te", "Te", "Te", "Te", "O", "O", "O", "O", "O", "O", "Te", "Te", "O", "O", "O", "O", "Te", "Te", "O", "O", "O", "O", "O", "O", "Te", "Te", "Re", "Re", "Re", "Re", "Re", "Re", "Re", "Re", "Re", "Re", "Re", "Re", "Re", "Re", "Re", "Re", "Re", "Re", "Re", "Re", "Re", "Re", "Re", "Re", "Re", "Re", "Re", "Re", "Re", "Re", "Re", "Re", "Re", "Re", "Re", "Re", "Re", "Re", "Re", "Re", "Re", "Re", "Re", "Re", "Re", "Re", "Re", "Re", "Re", "Re", "Re", "Re"], "positions_angstrom": [[2.203, -9.536, 5.586], [2.203, -4.748, 5.586], [0.146, -0.725, 5.708], [0.146, -5.512, 5.708], [3.955, -8.702, 5.5], [3.955, -3.915, 5.5], [6.679, -8.874, 5.995], [6.679, -4.086, 5.995], [5.418, -7.512, 6.303], [5.418, -12.3, 6.303], [1.466, -8.177, 6.652], [1.466, -3.389, 6.652], [2.874, -5.863, 7.036], [2.874, -10.651, 7.036], [8.121, -4.992, 7.188], [8.121, -9.779, 7.188], [6.875, -6.391, 7.422], [6.875, -11.179, 7.422], [0.309, -6.436, 8.345], [0.309, -1.649, 8.345], [4.768, -7.904, 8.042], [4.768, -3.116, 8.042], [2.054, -7.071, 8.329], [2.054, -2.284, 8.329], [5.123, -9.474, 9.475], [5.123, -4.686, 9.475], [2.47, -5.468, 9.624], [2.47, -10.256, 9.624], [6.905, -8.919, 9.65], [6.905, -4.131, 9.65], [0.498, -8.469, 10.205], [0.498, -3.682, 10.205], [8.039, -7.296, 10.493], [8.039, -12.084, 10.493], [4.236, -8.334, 10.691], [4.236, -3.546, 10.691], [5.451, -5.838, 11.341], [5.574, -10.693, 11.21], [1.826, -4.954, 11.337], [1.86, -9.697, 11.336], [0.275, -6.012, 11.637], [0.376, -1.274, 11.614], [2.725, -6.715, 11.995], [2.896, -1.713, 12.19], [7.421, -7.878, 12.209], [7.405, -12.672, 12.177], [4.531, -7.08, 12.437], [4.691, -11.87, 12.41], [7.839, -9.486, 13.584], [7.738, -4.778, 13.312], [4.115, -5.704, 13.973], [5.019, -10.491, 13.935], [0.385, -8.712, 13.798], [0.556, -3.838, 13.723], [3.106, -8.644, 14.563], [3.031, -3.449, 14.56], [1.279, -7.174, 14.854], [1.454, -2.348, 14.744], [6.922, -8.589, 14.954], [6.424, -13.508, 14.372], [8.409, -6.005, 15.021], [8.616, -10.966, 14.95], [3.824, -4.915, 15.7], [4.369, -9.635, 15.53], [2.047, -5.597, 16.252], [3.029, -1.262, 16.302], [4.338, -6.784, 16.497], [5.813, -11.503, 16.406], [1.083, -8.121, 16.619], [0.904, -3.107, 16.371], [6.804, -6.672, 16.036], [7.211, -12.873, 16.301], [4.546, -6.481, 18.411], [5.23, -9.052, 18.516], [8.015, -9.791, 18.545], [10.836, -10.426, 18.387], [5.907, -11.586, 18.434], [8.854, -12.304, 18.365], [11.399, -13.087, 18.418], [6.613, -14.272, 18.41], [9.373, -14.943, 18.564], [12.137, -15.663, 18.37], [7.317, -16.826, 18.483], [10.057, -17.496, 18.332], [3.929, -13.471, 18.513], [11.98, -11.58, 20.522], [3.633, -9.39, 20.576], [6.426, -10.127, 20.594], [9.241, -10.864, 20.569], [4.36, -11.935, 20.576], [7.145, -12.694, 20.522], [9.921, -13.423, 20.594], [5.067, -14.529, 20.624], [7.813, -15.281, 20.622], [10.608, -16.024, 20.552], [5.727, -7.527, 20.601], [8.555, -8.272, 20.598], [11.274, -18.581, 20.568], [4.573, -6.459, 22.837], [5.266, -9.037, 22.837], [8.038, -9.774, 22.837], [10.809, -10.51, 22.837], [5.959, -11.615, 22.837], [8.73, -12.352, 22.837], [11.502, -13.088, 22.837], [6.652, -14.193, 22.837], [9.423, -14.93, 22.837], [12.195, -15.666, 22.837], [7.345, -16.771, 22.837], [10.116, -17.508, 22.837], [3.88, -13.456, 22.837], [11.964, -11.615, 25.062], [3.649, -9.405, 25.062], [6.421, -10.142, 25.062], [9.192, -10.878, 25.062], [4.342, -11.983, 25.062], [7.114, -12.72, 25.062], [9.885, -13.456, 25.062], [5.035, -14.561, 25.062], [7.807, -15.298, 25.062], [10.578, -16.034, 25.062], [5.728, -7.564, 25.062], [8.5, -8.301, 25.062], [11.271, -18.612, 25.062]]}, "structure_relaxed_by_DFT": {"cell_angstrom": [[0.0, -9.575, 0.0], [9.008, -4.788, 0.0], [0.0, 0.0, 30.562]], "elements": ["Te", "Te", "O", "O", "O", "O", "O", "O", "Te", "Te", "O", "O", "O", "O", "Te", "Te", "O", "O", "O", "O", "O", "O", "Te", "Te", "Te", "Te", "O", "O", "O", "O", "O", "O", "Te", "Te", "O", "O", "O", "O", "Te", "Te", "O", "O", "O", "O", "O", "O", "Te", "Te", "Te", "Te", "O", "O", "O", "O", "O", "O", "Te", "Te", "O", "O", "O", "O", "Te", "Te", "O", "O", "O", "O", "O", "O", "Te", "Te", "Re", "Re", "Re", "Re", "Re", "Re", "Re", "Re", "Re", "Re", "Re", "Re", "Re", "Re", "Re", "Re", "Re", "Re", "Re", "Re", "Re", "Re", "Re", "Re", "Re", "Re", "Re", "Re", "Re", "Re", "Re", "Re", "Re", "Re", "Re", "Re", "Re", "Re", "Re", "Re", "Re", "Re", "Re", "Re", "Re", "Re", "Re", "Re", "Re", "Re", "Re", "Re"], "positions_angstrom": [[2.203, -9.536, 5.586], [2.203, -4.748, 5.586], [0.146, -0.725, 5.708], [0.146, -5.512, 5.708], [3.955, -8.702, 5.5], [3.955, -3.915, 5.5], [6.679, -8.874, 5.995], [6.679, -4.086, 5.995], [5.418, -7.512, 6.303], [5.418, -12.3, 6.303], [1.466, -8.177, 6.652], [1.466, -3.389, 6.652], [2.874, -5.863, 7.036], [2.874, -10.651, 7.036], [8.121, -4.992, 7.188], [8.121, -9.779, 7.188], [6.875, -6.391, 7.422], [6.875, -11.179, 7.422], [0.309, -6.436, 8.345], [0.309, -1.649, 8.345], [4.768, -7.904, 8.042], [4.768, -3.116, 8.042], [2.054, -7.071, 8.329], [2.054, -2.284, 8.329], [5.123, -9.474, 9.475], [5.123, -4.686, 9.475], [2.47, -5.468, 9.624], [2.47, -10.256, 9.624], [6.905, -8.919, 9.65], [6.905, -4.131, 9.65], [0.498, -8.469, 10.205], [0.498, -3.682, 10.205], [8.039, -7.296, 10.493], [8.039, -12.084, 10.493], [4.236, -8.334, 10.691], [4.236, -3.546, 10.691], [5.454, -5.853, 11.296], [5.583, -10.712, 11.167], [1.835, -4.952, 11.328], [1.866, -9.691, 11.327], [0.281, -6.004, 11.639], [0.391, -1.27, 11.619], [2.728, -6.711, 11.978], [2.916, -1.704, 12.168], [7.439, -7.871, 12.203], [7.415, -12.654, 12.179], [4.529, -7.073, 12.407], [4.706, -11.868, 12.382], [7.872, -9.567, 13.519], [7.728, -4.785, 13.253], [4.184, -5.67, 13.888], [5.054, -10.441, 13.839], [0.381, -8.766, 13.751], [0.577, -3.904, 13.636], [3.143, -8.655, 14.483], [3.022, -3.465, 14.368], [1.304, -7.203, 14.774], [1.476, -2.361, 14.546], [7.061, -8.708, 14.99], [6.426, -13.549, 14.355], [8.412, -6.088, 14.913], [8.626, -11.002, 14.821], [3.786, -4.91, 15.591], [4.373, -9.662, 15.455], [2.017, -5.577, 16.082], [3.046, -1.314, 16.144], [4.328, -6.694, 16.374], [5.806, -11.56, 16.281], [1.119, -8.093, 16.518], [0.977, -3.084, 16.22], [6.836, -6.816, 15.861], [7.195, -12.919, 16.249], [4.512, -6.474, 18.318], [5.213, -9.021, 18.426], [7.992, -9.754, 18.446], [10.816, -10.409, 18.324], [5.91, -11.561, 18.342], [8.846, -12.274, 18.291], [11.4, -13.062, 18.378], [6.587, -14.252, 18.394], [9.376, -14.96, 18.489], [12.129, -15.638, 18.25], [7.312, -16.805, 18.369], [10.041, -17.491, 18.119], [3.915, -13.405, 18.42], [11.975, -11.557, 20.463], [3.638, -9.368, 20.483], [6.427, -10.088, 20.504], [9.219, -10.839, 20.471], [4.358, -11.907, 20.48], [7.131, -12.66, 20.432], [9.918, -13.405, 20.49], [5.035, -14.5, 20.509], [7.827, -15.252, 20.527], [10.611, -16.018, 20.426], [5.727, -7.494, 20.491], [8.531, -8.245, 20.501], [11.273, -18.569, 20.454], [4.533, -6.459, 22.742], [5.226, -9.037, 22.742], [7.998, -9.774, 22.742], [10.769, -10.51, 22.742], [5.919, -11.615, 22.742], [8.69, -12.351, 22.742], [11.462, -13.088, 22.742], [6.612, -14.193, 22.742], [9.383, -14.929, 22.742], [12.155, -15.666, 22.742], [7.305, -16.771, 22.742], [10.076, -17.507, 22.742], [3.84, -13.456, 22.742], [11.924, -11.615, 24.967], [3.609, -9.405, 24.967], [6.381, -10.142, 24.967], [9.152, -10.878, 24.967], [4.302, -11.983, 24.967], [7.074, -12.72, 24.967], [9.845, -13.456, 24.967], [4.995, -14.561, 24.967], [7.767, -15.298, 24.967], [10.538, -16.034, 24.967], [5.688, -7.564, 24.967], [8.46, -8.3, 24.967], [11.231, -18.612, 24.967]]}, "notes_on_the_results": {"warnings": ["The ceramic itself would cleave for less than the work of adhesion, at 1.06 J/m².", "By PET-MAD's energies of known phases, these two would react, by 0.47 eV an atom. This is their contact before any new phase has grown."]}, "run_times": ["search of a film's placings with PET-MAD (124 atoms): 164 s on 16 vCPUs (AMD EPYC).", "r²SCAN+rVV10 relaxation of a slab, 6 runs (52 to 124 atoms): 53 to 1,936 s each on 16 vCPUs (Intel Xeon).", "r²SCAN+rVV10 levels of a slab (124 atoms): 105 s on 16 vCPUs (AMD EPYC)."]}